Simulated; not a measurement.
{"title": "Diffusion of Au through Ru₂Al₃, by Al vacancies", "series": ["Au in intermetallic compounds, on a host atom's site", "Guests in Ru₂Al₃, on the Al site"], "method": "Plane-wave PAW DFT in our DFT code, in a neutral periodic cell of the ideal crystal, of fixed size, at 0 K, with no zero-point energy or spin–orbit coupling. The learned potential PET-MAD-S 1.6 proposed starting structures, and gives none of the values. r²SCAN relaxed them with quicker settings: a 2×2×2 k-mesh, a smearing of 0.2 eV, coarser grids, larger cores for a host's late metals, and plane waves that fade out around 390 eV. r²SCAN's energies are single points at those structures, on a 5×5×5 mesh (interpolated from a coarser one) with that cutoff at 450 eV and a search for lower electronic and magnetic states, and are extrapolated from a smearing of 0.1 eV to none. PBEsol, RPBE and optB86b-vdW gave single points on the coarse mesh, with spin only where r²SCAN has moments and with those structures stretched to each one's own lattice, and take r²SCAN's correction for the mesh.", "search": "The potential found 28 forms and tried 104 paths between them. r²SCAN then made 25 relaxations, screened the saddles that could matter by single points, and made 4 climbing-image elastic bands, from bent starts. No saddle's vibrations were calculated. The search allows one vacancy, within 5.0 Å of the guest, and at most one host atom on a wrong site, so it leaves out clusters of vacancies. This is diffusion through the perfect lattice, while in a real film grain boundaries are often much faster.", "definitions": "The migration barrier is the highest saddle of the lowest path found on which the guest can travel without end, over the defect's lowest form. The pair has to travel as a whole, so the vacancy must also get round the guest, or leave it and come back. A binding energy is positive where the two attract. The activation energies are the highest saddle over the lone guest on its site, with and without the cost of making the vacancy, and hold at low temperature while few guests are paired. But where a vacancy costs less than the binding energy, most guests on these sites are paired in equilibrium, so the one with equilibrium vacancies counts from the pair, and equals the migration barrier. Clusters aren't allowed for. A guest that prefers another sort of site has to pay that difference too. A removed host atom goes to a reservoir at either of two limits. Each is where the host meets that pure element (hexagonal close-packed Ru; face-centred cubic Al) or, if that comes first, where the other element's vacancies cost nothing. Each method has its own limits, which are named as in r²SCAN. These are outer bounds, which ignore antisites, the host's other compounds and any that the guest would form. A relaxation volume is by how much the defect would swell the crystal at a fixed shape (which the bulk modulus also assumes), and directions are on the conventional cell's three axes.", "known_errors": "Against measurements, the main method's activation energies with equilibrium vacancies, taken at a pure element's chemical potential or midway between the two and not at these records' narrower limits, were 51% off on average (2.25 eV, and at worst 101% too high, for Mo in MoSi₂) for 10 cases in TiC, ZrC, NbC, NiAl, MoSi₂, TiSi₂, CoSi₂ and TiN, and 9 were too high. That misses our mark for the values. The other functionals erred alike. The cell's size and the search's limits explain a part. The rest, which wasn't tested, is probably that real samples are off stoichiometry, and diffuse by clusters of defects or along boundaries. So diffusion in a real film may be many decades faster. The barrier wasn't checked apart from the other terms. In tests, a final mesh 1.6 times as dense moved 9 barriers by 0.01 eV on average (0.4% of their size, and 0.03 eV at most), and 21 vacancies' formation energies by 0.03 eV on average (1.4% of their size, and 0.13 eV at most). Cells of twice the size moved 14 barriers by 0.09 eV on average (3.0% of their size, and 0.39 eV at most), and 12 vacancies' formation energies by 0.07 eV on average (2.3% of their size, and 0.29 eV at most). VASP in our DFT code's place moved 7 barriers by 0.01 eV on average (0.3% of their size, and 0.02 eV at most), and 4 vacancies' formation energies by 0.01 eV on average (0.3% of their size, and 0.02 eV at most). The search can miss a lower path or form. Of 53 routes that a test searched again, twice as hard and with other potentials, 4 ended with a saddle or a resting form over 0.1 eV lower, and 2 with one that much higher, by up to 23% of the barrier. Binding energies are less sure in proportion. The denser mesh moved 7 of them by 0.03 eV on average (9% of their size, and 0.06 eV at most), and the larger cells moved 10 by 0.04 eV (10%, and 0.14 eV at most).", "doubts": ["Some of these results are doubtful; see the notes after them."], "host": {"name": "Ru₂Al₃", "structure": "Os₂Al₃ type", "space_group": "I4/mmm (139)", "r²SCAN lattice constants, Å": [3.077, 3.077, 14.287], "r²SCAN bulk modulus, GPa": 194, "supercell": "125 sites, at least 13.01 Å from their images", "formation energy, eV per atom": {"r²SCAN": -0.77, "PBEsol": -0.67, "RPBE": -0.67, "optB86b-vdW": -0.67}, "r²SCAN mean Bader charges, e": {"Ru": -2.96, "Al": 1.98}, "r²SCAN chemical potentials, in eV from the pure elements'": {"Ru-rich": {"Ru": 0.0, "Al": -1.28}, "Al-rich": {"Ru": -1.91, "Al": 0.0}}}, "values": {"migration barrier, eV": {"r²SCAN": 1.29, "PBEsol": 1.18, "RPBE": 1.11, "optB86b-vdW": 1.09}, "vacancy's formation energy, eV": {"against pure Al": {"r²SCAN": 3.28, "PBEsol": 3.15, "RPBE": 2.89, "optB86b-vdW": 2.98}, "Ru-rich": {"r²SCAN": 2.0, "PBEsol": 2.03, "RPBE": 1.77, "optB86b-vdW": 1.87}, "Al-rich": {"r²SCAN": 3.28, "PBEsol": 3.15, "RPBE": 2.89, "optB86b-vdW": 2.98}}, "activation energy with equilibrium vacancies, eV": {"Ru-rich": {"r²SCAN": 2.83, "PBEsol": 2.81, "RPBE": 2.49, "optB86b-vdW": 2.6}, "Al-rich": {"r²SCAN": 4.1, "PBEsol": 3.92, "RPBE": 3.62, "optB86b-vdW": 3.72}}, "binding energy of the lowest pair, eV": {"r²SCAN": 0.47, "PBEsol": 0.41, "RPBE": 0.39, "optB86b-vdW": 0.35}, "activation energy at a fixed concentration of vacancies, eV": {"r²SCAN": 0.82, "PBEsol": 0.78, "RPBE": 0.72, "optB86b-vdW": 0.74}, "the path's highest hop that moves the guest": {"in which": "the guest moves 1.49 Å", "its top over the lowest pair, eV": {"r²SCAN": 0.25, "PBEsol": 0.27, "RPBE": 0.18, "optB86b-vdW": 0.17}}, "directions": "That barrier is for travel within the (0 0 1) plane or any equivalent. A vacancy that goes further than 5.0 Å from the guest wasn't tried, and might open more directions at that barrier.", "migration barrier in all three dimensions (an upper bound), eV": {"r²SCAN": 2.7, "PBEsol": 2.56, "RPBE": 2.37, "optB86b-vdW": 2.41}, "agreement": "r²SCAN, PBEsol, RPBE and optB86b-vdW put the migration barrier from 1.09 to 1.29 eV, a spread of 16% of r²SCAN's value."}, "rates": {"about": "Each is log₁₀ of a rate in s⁻¹, as ν exp(−E/kT) with that functional's energy. ν is 5.6 THz, the frequency in a sine-shaped well of the limiting hop's r²SCAN height, length and mass. That leaves out the entropy and the number of equivalent hops, which can add two or more decades, and an error of 0.1 eV is 0.75 decades at 400 °C.", "one pair's passages over the highest saddle": {"100 °C": {"r²SCAN": -4.7, "PBEsol": -3.2, "RPBE": -2.2, "optB86b-vdW": -1.9}, "400 °C": {"r²SCAN": 3.1, "PBEsol": 3.9, "RPBE": 4.5, "optB86b-vdW": 4.6}, "800 °C": {"r²SCAN": 6.7, "PBEsol": 7.2, "RPBE": 7.5, "optB86b-vdW": 7.6}}}, "the lowest form, in r²SCAN": {"form": "The guest is on a site of Ru, 0.12 Å from its centre. Empty or shared site: Al (2.4 Å from the guest). An atom of Ru (2.7 Å from the guest) stands on a site of Al.", "guest's nearest atoms' distances, Å": {"Al": [2.59, 2.63, 2.65, 2.71, 2.75, 2.82, 2.95], "Ru": [2.73, 2.93, 2.95, 2.95, 3.07, 3.16]}, "guest's Bader charge, e": -1.67, "guest's Bader volume, Å³": 23.8, "guest's moment, μB": 0.01, "relaxation volume, Å³": -1.9, "atoms around the guest (x y z from it, Å)": "Al -1.50 1.62 -1.35; Al 1.66 1.53 -1.35; Al -1.51 -1.55 1.52; Al -1.52 1.66 1.52; Ru 1.69 -1.59 -1.45; Al 1.68 -1.53 1.54; Al 1.71 1.65 1.53; Ru -2.93 0.03 -0.03; Al 0.09 -0.12 -2.94; Ru 0.07 -2.95 -0.04; Ru 0.09 0.07 2.95; Ru 0.11 3.07 -0.06; Ru 3.16 0.02 0.00"}, "the highest saddle, in r²SCAN": {"on a hop in which": "an atom of Al moves 2.55 Å", "that atom's nearest atoms' distances, Å": {"Ru": [2.45, 2.51, 3.01, 3.08], "Au": [2.48], "Al": [2.55, 2.57, 2.63, 3.17]}, "guest's nearest atoms' distances, Å": {"Al": [2.48, 2.54, 2.58, 2.64, 2.86, 3.06, 3.07, 3.15], "Ru": [2.69, 2.7, 2.74, 2.76, 2.83]}, "guest's Bader charge, e": -1.72, "guest's Bader volume, Å³": 22.1, "guest's moment, μB": 0.0, "relaxation volume, Å³": -1.7, "atoms around the guest (x y z from it, Å)": "Al -0.74 2.30 -0.58; Al -1.41 -1.53 -1.45; Al 1.58 -1.49 -1.40; Al 1.62 1.52 -1.42; Ru -1.46 -1.57 1.63; Ru 1.58 1.58 1.52; Ru -1.46 1.56 1.71; Ru 1.64 -1.56 1.59; Ru 0.08 0.02 -2.83; Al -2.85 0.07 0.24; Al 0.12 -0.01 3.06; Al 0.09 -3.06 0.29; Al 3.14 0.00 0.28"}, "path": {"about": "Energies here are r²SCAN's with the quicker settings, over form A, which is the lowest with the final ones. These hops can be repeated without end, and each round advances the guest by 1.54 Å along [0 1 0] on average.", "forms": {"A": {"energy, eV": 0.0, "form": "The guest is on a site of Ru, 0.12 Å from its centre. Empty or shared site: Al (2.4 Å from the guest). An atom of Ru (2.7 Å from the guest) stands on a site of Al."}, "B": {"energy, eV": 0.21, "form": "The guest is on a site of Al, 0.61 Å from its centre. Empty site: Al (2.1 Å from the guest)."}, "C": {"energy, eV": 0.38, "form": "The guest is on a site of Al, 0.25 Å from its centre. Empty site: Al (3.0 Å from the guest)."}}, "hops": [{"from": "B", "to": "C", "in which": "an atom of Al moves 2.55 Å", "top, eV": 1.34}, {"from": "C", "to": "B", "in which": "an atom of Al moves 2.55 Å", "top, eV": 1.34}, {"from": "B", "to": "B", "in which": "the guest moves 1.49 Å", "top, eV": 0.28}]}, "notes_on_the_results": {"doubts": ["A host atom's hop limits the path, and atoms can take wrong sites well under its top. Cycles with two host atoms on wrong sites weren't tried, so the barrier is an upper bound.", "The host's atoms are arranged otherwise in the lowest pair than round the lone vacancy. The other methods take r²SCAN's choice for each, which may itself make their binding energies differ."]}, "run_times": ["r²SCAN relaxation of the perfect supercell, in our DFT code (125 atoms): 48 s on 16 vCPUs (AMD EPYC).", "r²SCAN single points at the full cutoff, on the fine mesh with a search for lower electronic states, and on the coarse mesh, in our DFT code, 9 runs (124 to 125 atoms): 29 to 42 s each on one H100.", "single points in PBEsol, RPBE, optB86b-vdW, in our DFT code, 4 runs (124 to 125 atoms): 11 to 72 s each on one H100.", "relaxations of a reference crystal or molecule in each functional, in our DFT code, 8 runs (1 to 5 atoms): 5 to 53 s each on 8 vCPUs (AMD EPYC, Intel Xeon).", "a search for forms and paths with the learned potential PET-MAD-S 1.6, which only proposes structures (124 atoms): 1,790 s on 8 vCPUs (AMD EPYC).", "a stretch of the search for the lowest path, which is many r²SCAN relaxations and elastic bands, in our DFT code (124 atoms): 112 s on one H100.", "a search for single sites' forms with the learned potential PET-MAD-S 1.6, which only proposes structures, 2 runs (124 to 125 atoms): 200 to 643 s each on 4 vCPUs (AMD EPYC, Intel Xeon).", "r²SCAN relaxations of one site, in our DFT code, 2 runs (124 to 125 atoms): 169 to 258 s each on 8 vCPUs (AMD EPYC, Intel Xeon Platinum 8488C)."]}